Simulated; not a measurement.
{"formula": "Mn3Fe2Sb(PO4)6", "space_group": "P1", "property": "electric field gradients and quadrupole couplings", "method": {"name": "r²SCAN+U (U = 1.7 eV on Mn and 2.5 eV on Fe)", "program": "dft", "known_error": "In our tests on 74 crystals, none a known magnet or with a U, 83 quadrupole couplings lay typically 10% from the measured ones, but small ones can be far off, and in four salts with nearly degenerate d orbitals Fe's Mössbauer splittings were mostly 1.6 to 3 times too large."}, "notes": ["The gradients are for atoms at rest. Vzz is the tensor's principal value of largest size. A coupling is the size of eQVzz/h, for the isotope's tabulated quadrupole moment Q (Stone, IAEA, INDC(NDS)-0833, 2021). A site's number counts its element's sites in the structure's order.", "Spin–orbit coupling is left out, which can move the gradients at and beside Sb. In our tests it moved some heavy elements' by next to nothing, and Bi's in Bi₂Se₃ by over half.", "The gradients are those of the magnetic state, whose order, uneven filling of the orbitals or slight distortion can give a site a gradient or an asymmetry that the structure's symmetry forbids. Where it makes a site's atoms differ, the largest is given. An NQR line leaves out the hyperfine field of that order, which would split it.", "The remaining notes are on the crystal's structure and ground state.", "In our tests on oxides, the gap in r²SCAN with a U missed measured ones by 0.5 eV on average, and was about as often too wide as too narrow.", "r²SCAN+U can choose the wrong magnetic order, or give one to a crystal that really has none.", "With a U, an order of the d orbitals can distort a crystal far more than it really does."], "caution": "Some of these results are doubtful; see the notes after them.", "structure": {"cell": {"a": 8.243, "b": 8.51, "c": 8.594, "alpha": 60.61, "beta": 62.02, "gamma": 89.56}, "sites": [["Mn", "1a", 0, 0, 0], ["Mn", "1a", 0.1379, 0.7037, 0.5827], ["Mn", "1a", 0.5041, 0.5031, 0.9949], ["Fe", "1a", 0.0869, 0.3666, 0.266], ["Fe", "1a", 0.5713, 0.8548, 0.288], ["Sb", "1a", 0.6416, 0.2135, 0.5718], ["P", "1a", 0.3037, 0.3996, 0.5004], ["P", "1a", 0.3205, 0.8136, 0.7828], ["P", "1a", 0.3272, 0.1088, 0.0728], ["P", "1a", 0.8146, 0.6055, 0.4992], ["P", "1a", 0.821, 0.31, 0.0821], ["P", "1a", 0.8207, 0.8901, 0.794], ["O", "1a", 0.0003, 0.8546, 0.6672], ["O", "1a", 0.0065, 0.6667, 0.4668], ["O", "1a", 0.1385, 0.0341, 0.1085], ["O", "1a", 0.1438, 0.2482, 0.7143], ["O", "1a", 0.1468, 0.8605, 0.898], ["O", "1a", 0.2801, 0.413, 0.3283], ["O", "1a", 0.3104, 0.2804, 0.0921], ["O", "1a", 0.3161, 0.6247, 0.9545], ["O", "1a", 0.3319, 0.5959, 0.4674], ["O", "1a", 0.3337, 0.794, 0.6091], ["O", "1a", 0.3716, 0.9624, 0.2292], ["O", "1a", 0.4976, 0.1712, 0.8487], ["O", "1a", 0.5048, 0.367, 0.4572], ["O", "1a", 0.509, 0.9723, 0.6554], ["O", "1a", 0.6326, 0.3508, 0.1122], ["O", "1a", 0.6368, 0.7404, 0.9117], ["O", "1a", 0.644, 0.5353, 0.7128], ["O", "1a", 0.7851, 0.755, 0.3279], ["O", "1a", 0.8043, 0.1151, 0.1132], ["O", "1a", 0.8134, 0.9185, 0.9609], ["O", "1a", 0.8312, 0.0884, 0.6186], ["O", "1a", 0.8346, 0.2824, 0.2751], ["O", "1a", 0.8378, 0.4351, 0.4643], ["O", "1a", 0.9993, 0.4626, 0.8892]], "relaxed_in": "r²SCAN+U (U = 1.7 eV on Mn and 2.5 eV on Fe)", "starting_structure": "a calculated one from the Materials Project"}, "values": {"sites": {"Mn1": {"Vzz_1e21_V_per_m2": -7.44, "asymmetry": 0.48, "isotope": "55Mn", "quadrupole_coupling_size_MHz": 59.4, "highest_NQR_line_MHz": 17.1}, "Mn2": {"Vzz_1e21_V_per_m2": -5.0, "asymmetry": 0.21, "isotope": "55Mn", "quadrupole_coupling_size_MHz": 39.9, "highest_NQR_line_MHz": 11.9}, "Mn3": {"Vzz_1e21_V_per_m2": -8.14, "asymmetry": 0.5, "isotope": "55Mn", "quadrupole_coupling_size_MHz": 65.0, "highest_NQR_line_MHz": 18.7}, "Fe1": {"Vzz_1e21_V_per_m2": 17.3, "asymmetry": 0.34}, "Fe2": {"Vzz_1e21_V_per_m2": 15.0, "asymmetry": 0.25}, "Sb": {"Vzz_1e21_V_per_m2": 4.46, "asymmetry": 0.91, "Vzz_axis": "towards a neighbouring O", "isotope": "121Sb", "quadrupole_coupling_size_MHz": 58.5, "highest_NQR_line_MHz": 15.7}, "P1": {"Vzz_1e21_V_per_m2": 3.82, "asymmetry": 0.78}, "P2": {"Vzz_1e21_V_per_m2": 2.92, "asymmetry": 0.75}, "P3": {"Vzz_1e21_V_per_m2": 3.6, "asymmetry": 0.66}, "P4": {"Vzz_1e21_V_per_m2": 4.41, "asymmetry": 0.21}, "P5": {"Vzz_1e21_V_per_m2": 4.43, "asymmetry": 0.67}, "P6": {"Vzz_1e21_V_per_m2": 2.88, "asymmetry": 0.23}, "O1": {"Vzz_1e21_V_per_m2": 11.4, "asymmetry": 0.18, "isotope": "17O", "quadrupole_coupling_size_MHz": 7.03, "highest_NQR_line_MHz": 2.09}, "O2": {"Vzz_1e21_V_per_m2": 11.1, "asymmetry": 0.22, "isotope": "17O", "quadrupole_coupling_size_MHz": 6.89, "highest_NQR_line_MHz": 2.05}, "O3": {"Vzz_1e21_V_per_m2": 11.2, "asymmetry": 0.26, "isotope": "17O", "quadrupole_coupling_size_MHz": 6.96, "highest_NQR_line_MHz": 2.06}, "O4": {"Vzz_1e21_V_per_m2": 9.48, "asymmetry": 0.19, "isotope": "17O", "quadrupole_coupling_size_MHz": 5.87, "highest_NQR_line_MHz": 1.75}, "O5": {"Vzz_1e21_V_per_m2": 11.1, "asymmetry": 0.18, "isotope": "17O", "quadrupole_coupling_size_MHz": 6.88, "highest_NQR_line_MHz": 2.05}, "O6": {"Vzz_1e21_V_per_m2": 9.9, "asymmetry": 0.51, "isotope": "17O", "quadrupole_coupling_size_MHz": 6.13, "highest_NQR_line_MHz": 1.76}, "O7": {"Vzz_1e21_V_per_m2": 9.93, "asymmetry": 0.83, "isotope": "17O", "quadrupole_coupling_size_MHz": 6.15, "highest_NQR_line_MHz": 1.67}, "O8": {"Vzz_1e21_V_per_m2": 10.1, "asymmetry": 0.92, "isotope": "17O", "quadrupole_coupling_size_MHz": 6.26, "highest_NQR_line_MHz": 1.68}, "O9": {"Vzz_1e21_V_per_m2": -9.57, "asymmetry": 0.98, "isotope": "17O", "quadrupole_coupling_size_MHz": 5.92, "highest_NQR_line_MHz": 1.57}, "O10": {"Vzz_1e21_V_per_m2": 9.72, "asymmetry": 0.88, "isotope": "17O", "quadrupole_coupling_size_MHz": 6.02, "highest_NQR_line_MHz": 1.62}, "O11": {"Vzz_1e21_V_per_m2": 9.87, "asymmetry": 0.45, "isotope": "17O", "quadrupole_coupling_size_MHz": 6.11, "highest_NQR_line_MHz": 1.77}, "O12": {"Vzz_1e21_V_per_m2": 15.3, "asymmetry": 0.1, "isotope": "17O", "quadrupole_coupling_size_MHz": 9.46, "highest_NQR_line_MHz": 2.83}, "O13": {"Vzz_1e21_V_per_m2": 14.5, "asymmetry": 0.26, "isotope": "17O", "quadrupole_coupling_size_MHz": 8.97, "highest_NQR_line_MHz": 2.66}, "O14": {"Vzz_1e21_V_per_m2": 14.3, "asymmetry": 0.22, "isotope": "17O", "quadrupole_coupling_size_MHz": 8.86, "highest_NQR_line_MHz": 2.63}, "O15": {"Vzz_1e21_V_per_m2": 11.1, "asymmetry": 0.28, "isotope": "17O", "quadrupole_coupling_size_MHz": 6.87, "highest_NQR_line_MHz": 2.03}, "O16": {"Vzz_1e21_V_per_m2": 10.8, "asymmetry": 0.2, "isotope": "17O", "quadrupole_coupling_size_MHz": 6.71, "highest_NQR_line_MHz": 2.0}, "O17": {"Vzz_1e21_V_per_m2": 9.27, "asymmetry": 0.15, "isotope": "17O", "quadrupole_coupling_size_MHz": 5.74, "highest_NQR_line_MHz": 1.71}, "O18": {"Vzz_1e21_V_per_m2": 9.58, "asymmetry": 0.47, "isotope": "17O", "quadrupole_coupling_size_MHz": 5.93, "highest_NQR_line_MHz": 1.71}, "O19": {"Vzz_1e21_V_per_m2": 9.61, "asymmetry": 0.79, "isotope": "17O", "quadrupole_coupling_size_MHz": 5.95, "highest_NQR_line_MHz": 1.63}, "O20": {"Vzz_1e21_V_per_m2": 10.0, "asymmetry": 0.82, "isotope": "17O", "quadrupole_coupling_size_MHz": 6.19, "highest_NQR_line_MHz": 1.69}, "O21": {"Vzz_1e21_V_per_m2": 12.1, "asymmetry": 0.81, "isotope": "17O", "quadrupole_coupling_size_MHz": 7.46, "highest_NQR_line_MHz": 2.04}, "O22": {"Vzz_1e21_V_per_m2": -11.4, "asymmetry": 0.92, "isotope": "17O", "quadrupole_coupling_size_MHz": 7.07, "highest_NQR_line_MHz": 1.89}, "O23": {"Vzz_1e21_V_per_m2": -11.5, "asymmetry": 0.96, "isotope": "17O", "quadrupole_coupling_size_MHz": 7.1, "highest_NQR_line_MHz": 1.89}, "O24": {"Vzz_1e21_V_per_m2": 9.31, "asymmetry": 0.24, "isotope": "17O", "quadrupole_coupling_size_MHz": 5.76, "highest_NQR_line_MHz": 1.71}}}, "ground_state": {"method": "r²SCAN+U", "program": "dft", "energy_above_hull_meV_per_atom": 67, "magnetic_order": "antiferromagnetic"}, "notes_on_the_results": {"notes": ["By Löwdin's projections, Sb's p orbital along the axis of Vzz holds 0.55 electrons, and the two across it 0.56 each on average. These counts move charge from anions to cations, so they compare only between sites with like neighbours, and to about 0.03 electron. In our tests an imbalance of under 0.2 electron followed the gradient poorly.", "Where the asymmetry is near 1, Vzz's sign and axis say little.", "The remaining notes are on the crystal's structure and ground state.", "The crystal's relaxation began in space group R3 with 36 atoms in the primitive cell, and didn't keep that symmetry.", "The electrons with a U may settle in several states, and this is the lowest that a search found in this cell."]}, "run_times": {"this_property": ["r²SCAN+U single point with electric field gradients (72 atoms, 72 k-points, spin-polarised): 13 min on 16 vCPUs (AMD EPYC).", "r²SCAN+U single point (72 atoms, 72 k-points, spin-polarised): 6.8 min on 32 vCPUs (AMD EPYC).", "Together these used 7.0 vCPU-hours."]}}